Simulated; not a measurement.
{"series": "the O vacancy in a stack of monoclinic HfO₂(001) on amorphous SiO₂, by its depth at interface 2, monoclinic HfO₂(001) over amorphous SiO₂", "what_changes": "its depth, and with it the local bonds and strain, and the potential of any built-in field, which in a glass is an accident of this small cell", "about": "These values are gathered from the members' own records, and the series may have further members that aren't given here. A pair of members is compared in the methods that have both. The methods disagree on it if two put it in opposite orders, each by more than any stated margin, and it's otherwise too close to tell if one is within that margin. Signs are counted likewise. A percentage is null where the mean size is within the margin. Agreement between methods doesn't show that they're right.", "quantities": [{"quantity": "the level +2/+1, in eV over the valence edge of monoclinic HfO₂", "methods_and_checks": ["Plane-wave PAW DFT, with waves that fade out about a cutoff of 510 eV and end at 561, the one k-point (¼, ¼, ¼) and 0.01 eV of Gaussian smearing. The meta-GGA r²SCAN and the screened hybrid HSE06 each relaxed all the atoms, at a fixed lattice. Each cell is a periodic stack of 200 to 350 atoms or so, and a charge's images are corrected for in a model of layered dielectrics. Each charge has the lowest form that a search found near that site with the charge kept at the defect. Where a level lies outside the stack's gap, one of its charges is only metastable, and may lie several eV over a form that gives its carrier to the bands. A layer's band edges are calculated apart, in the same functional on a k-mesh, and lined up by the potential at its inner atoms. They are the bulk material's, and lack a thin layer's confinement, though a monolayer's are those of the lone sheet. A crystal's have r²SCAN's shift from spin–orbit coupling, which nothing else has, and a glass's lie in the tails of its bands. Against 10 measured levels of dangling bonds at Si and SiC under SiO₂, HSE06 was 0.58 eV off on average (28% of the gap). That failed our check, as it did no better between like cases than predicting no change. On Si its +1/0 levels were on average 0.31 eV too low (28%), and its 0/−1 levels 0.13 eV too high (12%). On SiC those of a C adatom over a second-layer C, which may not be the measured centre, were 2.01 eV too high (62%). Against 46 measured levels of main-group defects in bulk crystals, placed in the middle of such stacks' channels, HSE06 gave a value for 43, and was 0.13 eV off on average (7% of the gap). That missed our marks, but beat predicting no change between like cases. Against 24 measured levels of transition metals placed likewise, HSE06 was 0.18 eV off on average (13% of the gap). That passed our check. Against 9 measured levels in insulators, which are less surely assigned, HSE06 gave a value for 7, and was 0.54 eV off on average (8% of the insulator's calculated gap), mostly too low. That missed our marks, but beat predicting no change between like cases. Against 36 measured valence offsets at insulators, HSE06 was 0.73 eV off on average (36% of their size), mostly too low. That missed our marks, but beat predicting no change between like cases. HSE06's isotropic hyperfine couplings were a median of 22% from 9 measured ones. That missed our marks, but beat predicting no change between like cases."], "members": [{"member": "6.2 Å into the amorphous SiO₂ from interface 2, monoclinic HfO₂(001) over amorphous SiO₂ (at O247, which was bonded to two Si)", "note": "In HSE06 these two charges are never the lowest together. In HSE06 these atoms have left their sites in the clean stack, by up to 1.7 Å: in charge +2, O234; in charge +1, O216 and O234. The energies and levels of such a charge include that rearrangement. In HSE06's charge +2 and +1 the stack has rebonded well beyond the defect, and an atom over 5 Å away has moved by over 1 Å. Its energy and levels include that rearrangement.", "HSE06": 3.18, "HISS": 3.81, "TASK": 2.67, "r²SCAN": 2.33}, {"member": "4.6 Å into the amorphous SiO₂ from interface 2, monoclinic HfO₂(001) over amorphous SiO₂ (at O198, which was bonded to two Si)", "note": "In HSE06 these two charges are never the lowest together. A cell of twice the area moves HSE06's energy of charge +2 by +0.17 eV, so the values aren't converged to better than that.", "HSE06": 2.18, "HISS": 2.67, "TASK": 2.33, "r²SCAN": 1.32}, {"member": "3.5 Å into the amorphous SiO₂ from interface 2, monoclinic HfO₂(001) over amorphous SiO₂ (at O132, which was bonded to two Si)", "note": "In HSE06 these two charges are never the lowest together. In HSE06's charge +2 the stack has rebonded well beyond the defect, and an atom over 5 Å away has moved by over 1 Å. Its energy and levels include that rearrangement.", "HSE06": 2.91, "HISS": 3.48, "TASK": 2.2, "r²SCAN": 2.0}, {"member": "1.9 Å into the amorphous SiO₂ from interface 2, monoclinic HfO₂(001) over amorphous SiO₂ (at O229, which was bonded to two Si)", "note": "In HSE06 these two charges are never the lowest together. In r²SCAN charge +2 lies 1.91 eV lower, by its relaxation alone, once the defect has moved to a site nearby, which isn't counted here. A cell of twice the area moves HSE06's energy of charge +2 by -0.17 eV, so the values aren't converged to better than that.", "HSE06": 3.84, "HISS": 4.51, "TASK": 3.09, "r²SCAN": 2.87}, {"member": "0.6 Å into the amorphous SiO₂ from interface 2, monoclinic HfO₂(001) over amorphous SiO₂ (at O139, which was bonded to one Hf and one Si)", "note": "In HSE06 these two charges are never the lowest together. A cell of twice the area moves HSE06's energy of charge +2 by +0.18 eV, so the values aren't converged to better than that.", "HSE06": 4.05, "HISS": 4.64, "TASK": 3.73, "r²SCAN": 3.2}, {"member": "0.5 Å into the monoclinic HfO₂ from interface 2, monoclinic HfO₂(001) over amorphous SiO₂ (at O212, which was bonded to two Hf and one Si)", "note": "In HSE06 these atoms have left their sites in the clean stack, by up to 2.5 Å: in charge +2 and +1, Si187. The energies and levels of such a charge include that rearrangement.", "HSE06": 3.2, "HISS": 3.78, "TASK": 2.77, "r²SCAN": 2.5}, {"member": "0.8 Å into the monoclinic HfO₂ from interface 2, monoclinic HfO₂(001) over amorphous SiO₂ (at O131, which was bonded to two Hf)", "note": "In HSE06 the search found a lower electronic state for charge −2, whose energy is given without a relaxation of its own. In r²SCAN the search found a lower electronic state for charge −2, whose energy is given without a relaxation of its own. ", "HSE06": 3.65, "HISS": 4.23, "TASK": 3.2, "r²SCAN": 2.85}, {"member": "1.7 Å into the monoclinic HfO₂ from interface 2, monoclinic HfO₂(001) over amorphous SiO₂ (at O126, which was bonded to three Hf)", "note": "A cell of twice the area moves HSE06's energy of charge +2 by +0.18 eV, so the values aren't converged to better than that. In a cell of twice the area, charge +2 relaxed to other bonds, which is part of its change there.", "HSE06": 4.12, "HISS": 4.76, "TASK": 3.57, "r²SCAN": 3.36}, {"member": "2.6 Å into the monoclinic HfO₂ from interface 2, monoclinic HfO₂(001) over amorphous SiO₂ (at O120, which was bonded to four Hf)", "HSE06": 3.84, "HISS": 4.43, "TASK": 3.73, "r²SCAN": 3.07}, {"member": "3.5 Å into the monoclinic HfO₂ from interface 2, monoclinic HfO₂(001) over amorphous SiO₂ (at O99, which was bonded to three Hf)", "note": "In HSE06's charge +2 every held start rebonded, so that the defect left the site at which it was made, or spread into the glass. A level to a charge that stayed includes that rearrangement, which needn't be undone when the carrier returns. In r²SCAN charge +1 lies 0.26 eV lower, by its relaxation alone, once the defect has moved to a site nearby, which isn't counted here.", "HSE06": 3.99, "HISS": 4.68, "TASK": 3.38, "r²SCAN": 3.2}, {"member": "5.9 Å into the monoclinic HfO₂ from interface 2, monoclinic HfO₂(001) over amorphous SiO₂ (at O51, which was bonded to three Hf)", "HSE06": 3.78, "HISS": 4.38, "TASK": 3.46, "r²SCAN": 3.01}], "agreement": {"margin": 0.05, "HISS against HSE06": {"on_each_member's_sign": {"agree": 11, "disagree": 0}, "on_each_pair's_order": {"agree": 51, "disagree": 0, "too_close_to_tell": 4}, "mean_difference": 0.603, "mean_absolute_difference_as_percent_of_the_mean_size": 17.1, "mean_absolute_difference_in_changes_between_members_as_percent_of_their_mean_size": 9.3}, "TASK against HSE06": {"on_each_member's_sign": {"agree": 11, "disagree": 0}, "on_each_pair's_order": {"agree": 45, "disagree": 7, "too_close_to_tell": 3}, "mean_difference": -0.419, "mean_absolute_difference_as_percent_of_the_mean_size": 12.7, "mean_absolute_difference_in_changes_between_members_as_percent_of_their_mean_size": 45.8}, "r²SCAN against HSE06": {"on_each_member's_sign": {"agree": 11, "disagree": 0}, "on_each_pair's_order": {"agree": 50, "disagree": 1, "too_close_to_tell": 4}, "mean_difference": -0.821, "mean_absolute_difference_as_percent_of_the_mean_size": 23.3, "mean_absolute_difference_in_changes_between_members_as_percent_of_their_mean_size": 13.4}}}, {"quantity": "the level +2/0, in eV over the valence edge of monoclinic HfO₂", "methods_and_checks": ["Plane-wave PAW DFT, with waves that fade out about a cutoff of 510 eV and end at 561, the one k-point (¼, ¼, ¼) and 0.01 eV of Gaussian smearing. The meta-GGA r²SCAN and the screened hybrid HSE06 each relaxed all the atoms, at a fixed lattice. Each cell is a periodic stack of 200 to 350 atoms or so, and a charge's images are corrected for in a model of layered dielectrics. Each charge has the lowest form that a search found near that site with the charge kept at the defect. Where a level lies outside the stack's gap, one of its charges is only metastable, and may lie several eV over a form that gives its carrier to the bands. A layer's band edges are calculated apart, in the same functional on a k-mesh, and lined up by the potential at its inner atoms. They are the bulk material's, and lack a thin layer's confinement, though a monolayer's are those of the lone sheet. A crystal's have r²SCAN's shift from spin–orbit coupling, which nothing else has, and a glass's lie in the tails of its bands. Against 10 measured levels of dangling bonds at Si and SiC under SiO₂, HSE06 was 0.58 eV off on average (28% of the gap). That failed our check, as it did no better between like cases than predicting no change. On Si its +1/0 levels were on average 0.31 eV too low (28%), and its 0/−1 levels 0.13 eV too high (12%). On SiC those of a C adatom over a second-layer C, which may not be the measured centre, were 2.01 eV too high (62%). Against 46 measured levels of main-group defects in bulk crystals, placed in the middle of such stacks' channels, HSE06 gave a value for 43, and was 0.13 eV off on average (7% of the gap). That missed our marks, but beat predicting no change between like cases. Against 24 measured levels of transition metals placed likewise, HSE06 was 0.18 eV off on average (13% of the gap). That passed our check. Against 9 measured levels in insulators, which are less surely assigned, HSE06 gave a value for 7, and was 0.54 eV off on average (8% of the insulator's calculated gap), mostly too low. That missed our marks, but beat predicting no change between like cases. Against 36 measured valence offsets at insulators, HSE06 was 0.73 eV off on average (36% of their size), mostly too low. That missed our marks, but beat predicting no change between like cases. HSE06's isotropic hyperfine couplings were a median of 22% from 9 measured ones. That missed our marks, but beat predicting no change between like cases."], "members": [{"member": "6.2 Å into the amorphous SiO₂ from interface 2, monoclinic HfO₂(001) over amorphous SiO₂ (at O247, which was bonded to two Si)", "note": "In HSE06 these atoms have left their sites in the clean stack, by up to 1.7 Å: in charge +2, O234; in charge +1, O216 and O234. The energies and levels of such a charge include that rearrangement. In HSE06's charge +2 and +1 the stack has rebonded well beyond the defect, and an atom over 5 Å away has moved by over 1 Å. Its energy and levels include that rearrangement.", "HSE06": 2.58, "HISS": 3.22, "TASK": 2.29, "r²SCAN": 1.81}, {"member": "4.6 Å into the amorphous SiO₂ from interface 2, monoclinic HfO₂(001) over amorphous SiO₂ (at O198, which was bonded to two Si)", "note": "A cell of twice the area moves HSE06's energy of charge +2 by +0.17 eV, so the values aren't converged to better than that.", "HSE06": 1.64, "HISS": 2.17, "TASK": 1.54, "r²SCAN": 0.89}, {"member": "3.5 Å into the amorphous SiO₂ from interface 2, monoclinic HfO₂(001) over amorphous SiO₂ (at O132, which was bonded to two Si)", "note": "In HSE06's charge +2 the stack has rebonded well beyond the defect, and an atom over 5 Å away has moved by over 1 Å. Its energy and levels include that rearrangement.", "HSE06": 2.0, "HISS": 2.57, "TASK": 1.43, "r²SCAN": 1.23}, {"member": "1.9 Å into the amorphous SiO₂ from interface 2, monoclinic HfO₂(001) over amorphous SiO₂ (at O229, which was bonded to two Si)", "note": "In r²SCAN charge +2 lies 1.91 eV lower, by its relaxation alone, once the defect has moved to a site nearby, which isn't counted here. A cell of twice the area moves HSE06's energy of charge +2 by -0.17 eV, so the values aren't converged to better than that.", "HSE06": 2.44, "HISS": 3.05, "TASK": 1.84, "r²SCAN": 1.64}, {"member": "0.6 Å into the amorphous SiO₂ from interface 2, monoclinic HfO₂(001) over amorphous SiO₂ (at O139, which was bonded to one Hf and one Si)", "note": "A cell of twice the area moves HSE06's energy of charge +2 by +0.18 eV, so the values aren't converged to better than that.", "HSE06": 3.57, "HISS": 4.22, "TASK": 3.21, "r²SCAN": 2.81}], "agreement": {"margin": 0.05, "HISS against HSE06": {"on_each_member's_sign": {"agree": 5, "disagree": 0}, "on_each_pair's_order": {"agree": 10, "disagree": 0}, "mean_difference": 0.6, "mean_absolute_difference_as_percent_of_the_mean_size": 24.5, "mean_absolute_difference_in_changes_between_members_as_percent_of_their_mean_size": 7.0}, "TASK against HSE06": {"on_each_member's_sign": {"agree": 5, "disagree": 0}, "on_each_pair's_order": {"agree": 9, "disagree": 1}, "mean_difference": -0.384, "mean_absolute_difference_as_percent_of_the_mean_size": 15.7, "mean_absolute_difference_in_changes_between_members_as_percent_of_their_mean_size": 28.8}, "r²SCAN against HSE06": {"on_each_member's_sign": {"agree": 5, "disagree": 0}, "on_each_pair's_order": {"agree": 10, "disagree": 0}, "mean_difference": -0.77, "mean_absolute_difference_as_percent_of_the_mean_size": 31.5, "mean_absolute_difference_in_changes_between_members_as_percent_of_their_mean_size": 2.5}}}, {"quantity": "the level +1/0, in eV over the valence edge of monoclinic HfO₂", "methods_and_checks": ["Plane-wave PAW DFT, with waves that fade out about a cutoff of 510 eV and end at 561, the one k-point (¼, ¼, ¼) and 0.01 eV of Gaussian smearing. The meta-GGA r²SCAN and the screened hybrid HSE06 each relaxed all the atoms, at a fixed lattice. Each cell is a periodic stack of 200 to 350 atoms or so, and a charge's images are corrected for in a model of layered dielectrics. Each charge has the lowest form that a search found near that site with the charge kept at the defect. Where a level lies outside the stack's gap, one of its charges is only metastable, and may lie several eV over a form that gives its carrier to the bands. A layer's band edges are calculated apart, in the same functional on a k-mesh, and lined up by the potential at its inner atoms. They are the bulk material's, and lack a thin layer's confinement, though a monolayer's are those of the lone sheet. A crystal's have r²SCAN's shift from spin–orbit coupling, which nothing else has, and a glass's lie in the tails of its bands. Against 10 measured levels of dangling bonds at Si and SiC under SiO₂, HSE06 was 0.58 eV off on average (28% of the gap). That failed our check, as it did no better between like cases than predicting no change. On Si its +1/0 levels were on average 0.31 eV too low (28%), and its 0/−1 levels 0.13 eV too high (12%). On SiC those of a C adatom over a second-layer C, which may not be the measured centre, were 2.01 eV too high (62%). Against 46 measured levels of main-group defects in bulk crystals, placed in the middle of such stacks' channels, HSE06 gave a value for 43, and was 0.13 eV off on average (7% of the gap). That missed our marks, but beat predicting no change between like cases. Against 24 measured levels of transition metals placed likewise, HSE06 was 0.18 eV off on average (13% of the gap). That passed our check. Against 9 measured levels in insulators, which are less surely assigned, HSE06 gave a value for 7, and was 0.54 eV off on average (8% of the insulator's calculated gap), mostly too low. That missed our marks, but beat predicting no change between like cases. Against 36 measured valence offsets at insulators, HSE06 was 0.73 eV off on average (36% of their size), mostly too low. That missed our marks, but beat predicting no change between like cases. HSE06's isotropic hyperfine couplings were a median of 22% from 9 measured ones. That missed our marks, but beat predicting no change between like cases."], "members": [{"member": "6.2 Å into the amorphous SiO₂ from interface 2, monoclinic HfO₂(001) over amorphous SiO₂ (at O247, which was bonded to two Si)", "note": "In HSE06 these two charges are never the lowest together. In HSE06 these atoms have left their sites in the clean stack, by up to 1.7 Å: in charge +2, O234; in charge +1, O216 and O234. The energies and levels of such a charge include that rearrangement. In HSE06's charge +2 and +1 the stack has rebonded well beyond the defect, and an atom over 5 Å away has moved by over 1 Å. Its energy and levels include that rearrangement.", "HSE06": 1.98, "HISS": 2.62, "TASK": 1.91, "r²SCAN": 1.28}, {"member": "4.6 Å into the amorphous SiO₂ from interface 2, monoclinic HfO₂(001) over amorphous SiO₂ (at O198, which was bonded to two Si)", "note": "In HSE06 these two charges are never the lowest together. A cell of twice the area moves HSE06's energy of charge +2 by +0.17 eV, so the values aren't converged to better than that.", "HSE06": 1.1, "HISS": 1.67, "TASK": 0.76, "r²SCAN": 0.46}, {"member": "3.5 Å into the amorphous SiO₂ from interface 2, monoclinic HfO₂(001) over amorphous SiO₂ (at O132, which was bonded to two Si)", "note": "In HSE06 these two charges are never the lowest together. In HSE06's charge +2 the stack has rebonded well beyond the defect, and an atom over 5 Å away has moved by over 1 Å. Its energy and levels include that rearrangement.", "HSE06": 1.09, "HISS": 1.67, "TASK": 0.65, "r²SCAN": 0.46}, {"member": "1.9 Å into the amorphous SiO₂ from interface 2, monoclinic HfO₂(001) over amorphous SiO₂ (at O229, which was bonded to two Si)", "note": "In HSE06 these two charges are never the lowest together. In r²SCAN charge +2 lies 1.91 eV lower, by its relaxation alone, once the defect has moved to a site nearby, which isn't counted here. A cell of twice the area moves HSE06's energy of charge +2 by -0.17 eV, so the values aren't converged to better than that.", "HSE06": 1.03, "HISS": 1.58, "TASK": 0.59, "r²SCAN": 0.42}, {"member": "0.6 Å into the amorphous SiO₂ from interface 2, monoclinic HfO₂(001) over amorphous SiO₂ (at O139, which was bonded to one Hf and one Si)", "note": "In HSE06 these two charges are never the lowest together. A cell of twice the area moves HSE06's energy of charge +2 by +0.18 eV, so the values aren't converged to better than that.", "HSE06": 3.1, "HISS": 3.79, "TASK": 2.68, "r²SCAN": 2.42}, {"member": "0.5 Å into the monoclinic HfO₂ from interface 2, monoclinic HfO₂(001) over amorphous SiO₂ (at O212, which was bonded to two Hf and one Si)", "note": "In HSE06 these atoms have left their sites in the clean stack, by up to 2.5 Å: in charge +2 and +1, Si187. The energies and levels of such a charge include that rearrangement.", "HSE06": 3.34, "HISS": 3.98, "TASK": 3.41, "r²SCAN": 2.58}, {"member": "0.8 Å into the monoclinic HfO₂ from interface 2, monoclinic HfO₂(001) over amorphous SiO₂ (at O131, which was bonded to two Hf)", "note": "In HSE06 the search found a lower electronic state for charge −2, whose energy is given without a relaxation of its own. In r²SCAN the search found a lower electronic state for charge −2, whose energy is given without a relaxation of its own. ", "HSE06": 4.2, "HISS": 4.86, "TASK": 3.79, "r²SCAN": 3.47}, {"member": "1.7 Å into the monoclinic HfO₂ from interface 2, monoclinic HfO₂(001) over amorphous SiO₂ (at O126, which was bonded to three Hf)", "note": "A cell of twice the area moves HSE06's energy of charge +2 by +0.18 eV, so the values aren't converged to better than that. In a cell of twice the area, charge +2 relaxed to other bonds, which is part of its change there.", "HSE06": 4.14, "HISS": 4.78, "TASK": 3.82, "r²SCAN": 3.41}, {"member": "2.6 Å into the monoclinic HfO₂ from interface 2, monoclinic HfO₂(001) over amorphous SiO₂ (at O120, which was bonded to four Hf)", "HSE06": 4.03, "HISS": 4.66, "TASK": 3.85, "r²SCAN": 3.3}, {"member": "3.5 Å into the monoclinic HfO₂ from interface 2, monoclinic HfO₂(001) over amorphous SiO₂ (at O99, which was bonded to three Hf)", "note": "In HSE06's charge +2 every held start rebonded, so that the defect left the site at which it was made, or spread into the glass. A level to a charge that stayed includes that rearrangement, which needn't be undone when the carrier returns. In r²SCAN charge +1 lies 0.26 eV lower, by its relaxation alone, once the defect has moved to a site nearby, which isn't counted here.", "HSE06": 4.06, "HISS": 4.71, "TASK": 3.75, "r²SCAN": 3.33}, {"member": "5.9 Å into the monoclinic HfO₂ from interface 2, monoclinic HfO₂(001) over amorphous SiO₂ (at O51, which was bonded to three Hf)", "HSE06": 4.18, "HISS": 4.82, "TASK": 3.89, "r²SCAN": 3.46}], "agreement": {"margin": 0.05, "HISS against HSE06": {"on_each_member's_sign": {"agree": 11, "disagree": 0}, "on_each_pair's_order": {"agree": 51, "disagree": 0, "too_close_to_tell": 4}, "mean_difference": 0.626, "mean_absolute_difference_as_percent_of_the_mean_size": 21.4, "mean_absolute_difference_in_changes_between_members_as_percent_of_their_mean_size": 3.0}, "TASK against HSE06": {"on_each_member's_sign": {"agree": 11, "disagree": 0}, "on_each_pair's_order": {"agree": 46, "disagree": 1, "too_close_to_tell": 8}, "mean_difference": -0.286, "mean_absolute_difference_as_percent_of_the_mean_size": 10.2, "mean_absolute_difference_in_changes_between_members_as_percent_of_their_mean_size": 11.8}, "r²SCAN against HSE06": {"on_each_member's_sign": {"agree": 11, "disagree": 0}, "on_each_pair's_order": {"agree": 49, "disagree": 0, "too_close_to_tell": 6}, "mean_difference": -0.696, "mean_absolute_difference_as_percent_of_the_mean_size": 23.8, "mean_absolute_difference_in_changes_between_members_as_percent_of_their_mean_size": 3.7}}}, {"quantity": "the formation energy of charge +2, in eV, with atoms exchanged with their elements and the Fermi level at the valence edge of monoclinic HfO₂"}, {"quantity": "the formation energy of charge +1, in eV, with atoms exchanged with their elements and the Fermi level at the valence edge of monoclinic HfO₂"}, {"quantity": "the formation energy of charge 0, in eV, with atoms exchanged with their elements"}, {"quantity": "the level 0/−1, in eV over the valence edge of monoclinic HfO₂", "methods_and_checks": ["Plane-wave PAW DFT, with waves that fade out about a cutoff of 510 eV and end at 561, the one k-point (¼, ¼, ¼) and 0.01 eV of Gaussian smearing. The meta-GGA r²SCAN and the screened hybrid HSE06 each relaxed all the atoms, at a fixed lattice. Each cell is a periodic stack of 200 to 350 atoms or so, and a charge's images are corrected for in a model of layered dielectrics. Each charge has the lowest form that a search found near that site with the charge kept at the defect. Where a level lies outside the stack's gap, one of its charges is only metastable, and may lie several eV over a form that gives its carrier to the bands. A layer's band edges are calculated apart, in the same functional on a k-mesh, and lined up by the potential at its inner atoms. They are the bulk material's, and lack a thin layer's confinement, though a monolayer's are those of the lone sheet. A crystal's have r²SCAN's shift from spin–orbit coupling, which nothing else has, and a glass's lie in the tails of its bands. Against 10 measured levels of dangling bonds at Si and SiC under SiO₂, HSE06 was 0.58 eV off on average (28% of the gap). That failed our check, as it did no better between like cases than predicting no change. On Si its +1/0 levels were on average 0.31 eV too low (28%), and its 0/−1 levels 0.13 eV too high (12%). On SiC those of a C adatom over a second-layer C, which may not be the measured centre, were 2.01 eV too high (62%). Against 46 measured levels of main-group defects in bulk crystals, placed in the middle of such stacks' channels, HSE06 gave a value for 43, and was 0.13 eV off on average (7% of the gap). That missed our marks, but beat predicting no change between like cases. Against 24 measured levels of transition metals placed likewise, HSE06 was 0.18 eV off on average (13% of the gap). That passed our check. Against 9 measured levels in insulators, which are less surely assigned, HSE06 gave a value for 7, and was 0.54 eV off on average (8% of the insulator's calculated gap), mostly too low. That missed our marks, but beat predicting no change between like cases. Against 36 measured valence offsets at insulators, HSE06 was 0.73 eV off on average (36% of their size), mostly too low. That missed our marks, but beat predicting no change between like cases. HSE06's isotropic hyperfine couplings were a median of 22% from 9 measured ones. That missed our marks, but beat predicting no change between like cases."], "members": [{"member": "0.6 Å into the amorphous SiO₂ from interface 2, monoclinic HfO₂(001) over amorphous SiO₂ (at O139, which was bonded to one Hf and one Si)", "note": "A cell of twice the area moves HSE06's energy of charge +2 by +0.18 eV, so the values aren't converged to better than that.", "HSE06": 5.28, "HISS": 6.03, "TASK": 4.81, "r²SCAN": 4.46}, {"member": "0.5 Å into the monoclinic HfO₂ from interface 2, monoclinic HfO₂(001) over amorphous SiO₂ (at O212, which was bonded to two Hf and one Si)", "note": "In HSE06 these atoms have left their sites in the clean stack, by up to 2.5 Å: in charge +2 and +1, Si187. The energies and levels of such a charge include that rearrangement.", "HSE06": 5.19, "HISS": 5.88, "TASK": 4.84, "r²SCAN": 4.37}, {"member": "0.8 Å into the monoclinic HfO₂ from interface 2, monoclinic HfO₂(001) over amorphous SiO₂ (at O131, which was bonded to two Hf)", "note": "In HSE06 the search found a lower electronic state for charge −2, whose energy is given without a relaxation of its own. In r²SCAN the search found a lower electronic state for charge −2, whose energy is given without a relaxation of its own. ", "HSE06": 5.42, "HISS": 6.12, "TASK": 5.03, "r²SCAN": 4.57}, {"member": "1.7 Å into the monoclinic HfO₂ from interface 2, monoclinic HfO₂(001) over amorphous SiO₂ (at O126, which was bonded to three Hf)", "note": "In HSE06 these two charges are never the lowest together. A cell of twice the area moves HSE06's energy of charge +2 by +0.18 eV, so the values aren't converged to better than that. In a cell of twice the area, charge +2 relaxed to other bonds, which is part of its change there.", "HSE06": 5.58, "HISS": 6.36, "TASK": 5.19, "r²SCAN": 4.71}, {"member": "3.5 Å into the monoclinic HfO₂ from interface 2, monoclinic HfO₂(001) over amorphous SiO₂ (at O99, which was bonded to three Hf)", "note": "In HSE06's charge +2 every held start rebonded, so that the defect left the site at which it was made, or spread into the glass. A level to a charge that stayed includes that rearrangement, which needn't be undone when the carrier returns. In r²SCAN charge +1 lies 0.26 eV lower, by its relaxation alone, once the defect has moved to a site nearby, which isn't counted here.", "HSE06": 5.38, "HISS": 6.15, "TASK": 5.02, "r²SCAN": 4.52}, {"member": "5.9 Å into the monoclinic HfO₂ from interface 2, monoclinic HfO₂(001) over amorphous SiO₂ (at O51, which was bonded to three Hf)", "HSE06": 5.4, "HISS": 6.16, "TASK": 5.11, "r²SCAN": 4.55}], "agreement": {"margin": 0.05, "HISS against HSE06": {"on_each_member's_sign": {"agree": 6, "disagree": 0}, "on_each_pair's_order": {"agree": 12, "disagree": 0, "too_close_to_tell": 3}, "mean_difference": 0.742, "mean_absolute_difference_as_percent_of_the_mean_size": 13.8, "mean_absolute_difference_in_changes_between_members_as_percent_of_their_mean_size": 28.0}, "TASK against HSE06": {"on_each_member's_sign": {"agree": 6, "disagree": 0}, "on_each_pair's_order": {"agree": 11, "disagree": 0, "too_close_to_tell": 4}, "mean_difference": -0.375, "mean_absolute_difference_as_percent_of_the_mean_size": 7.0, "mean_absolute_difference_in_changes_between_members_as_percent_of_their_mean_size": 43.9}, "r²SCAN against HSE06": {"on_each_member's_sign": {"agree": 6, "disagree": 0}, "on_each_pair's_order": {"agree": 12, "disagree": 0, "too_close_to_tell": 3}, "mean_difference": -0.845, "mean_absolute_difference_as_percent_of_the_mean_size": 15.7, "mean_absolute_difference_in_changes_between_members_as_percent_of_their_mean_size": 15.5}}}, {"quantity": "the level −1/−2, in eV over the valence edge of monoclinic HfO₂", "methods_and_checks": ["Plane-wave PAW DFT, with waves that fade out about a cutoff of 510 eV and end at 561, the one k-point (¼, ¼, ¼) and 0.01 eV of Gaussian smearing. The meta-GGA r²SCAN and the screened hybrid HSE06 each relaxed all the atoms, at a fixed lattice. Each cell is a periodic stack of 200 to 350 atoms or so, and a charge's images are corrected for in a model of layered dielectrics. Each charge has the lowest form that a search found near that site with the charge kept at the defect. Where a level lies outside the stack's gap, one of its charges is only metastable, and may lie several eV over a form that gives its carrier to the bands. A layer's band edges are calculated apart, in the same functional on a k-mesh, and lined up by the potential at its inner atoms. They are the bulk material's, and lack a thin layer's confinement, though a monolayer's are those of the lone sheet. A crystal's have r²SCAN's shift from spin–orbit coupling, which nothing else has, and a glass's lie in the tails of its bands. Against 10 measured levels of dangling bonds at Si and SiC under SiO₂, HSE06 was 0.58 eV off on average (28% of the gap). That failed our check, as it did no better between like cases than predicting no change. On Si its +1/0 levels were on average 0.31 eV too low (28%), and its 0/−1 levels 0.13 eV too high (12%). On SiC those of a C adatom over a second-layer C, which may not be the measured centre, were 2.01 eV too high (62%). Against 46 measured levels of main-group defects in bulk crystals, placed in the middle of such stacks' channels, HSE06 gave a value for 43, and was 0.13 eV off on average (7% of the gap). That missed our marks, but beat predicting no change between like cases. Against 24 measured levels of transition metals placed likewise, HSE06 was 0.18 eV off on average (13% of the gap). That passed our check. Against 9 measured levels in insulators, which are less surely assigned, HSE06 gave a value for 7, and was 0.54 eV off on average (8% of the insulator's calculated gap), mostly too low. That missed our marks, but beat predicting no change between like cases. Against 36 measured valence offsets at insulators, HSE06 was 0.73 eV off on average (36% of their size), mostly too low. That missed our marks, but beat predicting no change between like cases. HSE06's isotropic hyperfine couplings were a median of 22% from 9 measured ones. That missed our marks, but beat predicting no change between like cases."], "members": [{"member": "0.6 Å into the amorphous SiO₂ from interface 2, monoclinic HfO₂(001) over amorphous SiO₂ (at O139, which was bonded to one Hf and one Si)", "note": "A cell of twice the area moves HSE06's energy of charge +2 by +0.18 eV, so the values aren't converged to better than that.", "HSE06": 5.81, "HISS": 6.62, "TASK": 5.46, "r²SCAN": 5.01}, {"member": "0.5 Å into the monoclinic HfO₂ from interface 2, monoclinic HfO₂(001) over amorphous SiO₂ (at O212, which was bonded to two Hf and one Si)", "note": "In HSE06 these atoms have left their sites in the clean stack, by up to 2.5 Å: in charge +2 and +1, Si187. The energies and levels of such a charge include that rearrangement.", "HSE06": 5.74, "HISS": 6.49, "TASK": 5.47, "r²SCAN": 4.96}, {"member": "0.8 Å into the monoclinic HfO₂ from interface 2, monoclinic HfO₂(001) over amorphous SiO₂ (at O131, which was bonded to two Hf)", "note": "In HSE06 the search found a lower electronic state for charge −2, whose energy is given without a relaxation of its own. In r²SCAN the search found a lower electronic state for charge −2, whose energy is given without a relaxation of its own. ", "HSE06": 5.91, "HISS": 6.71, "TASK": 5.53, "r²SCAN": 5.06}, {"member": "1.7 Å into the monoclinic HfO₂ from interface 2, monoclinic HfO₂(001) over amorphous SiO₂ (at O126, which was bonded to three Hf)", "note": "In HSE06 these two charges are never the lowest together. A cell of twice the area moves HSE06's energy of charge +2 by +0.18 eV, so the values aren't converged to better than that. In a cell of twice the area, charge +2 relaxed to other bonds, which is part of its change there.", "HSE06": 5.55, "HISS": 6.28, "TASK": 5.24, "r²SCAN": 4.79}, {"member": "3.5 Å into the monoclinic HfO₂ from interface 2, monoclinic HfO₂(001) over amorphous SiO₂ (at O99, which was bonded to three Hf)", "note": "In HSE06's charge +2 every held start rebonded, so that the defect left the site at which it was made, or spread into the glass. A level to a charge that stayed includes that rearrangement, which needn't be undone when the carrier returns. In r²SCAN charge +1 lies 0.26 eV lower, by its relaxation alone, once the defect has moved to a site nearby, which isn't counted here.", "HSE06": 5.44, "HISS": 6.23, "TASK": 5.14, "r²SCAN": 4.62}, {"member": "5.9 Å into the monoclinic HfO₂ from interface 2, monoclinic HfO₂(001) over amorphous SiO₂ (at O51, which was bonded to three Hf)", "HSE06": 5.56, "HISS": 6.37, "TASK": 5.29, "r²SCAN": 4.74}], "agreement": {"margin": 0.05, "HISS against HSE06": {"on_each_member's_sign": {"agree": 6, "disagree": 0}, "on_each_pair's_order": {"agree": 13, "disagree": 0, "too_close_to_tell": 2}, "mean_difference": 0.782, "mean_absolute_difference_as_percent_of_the_mean_size": 13.8, "mean_absolute_difference_in_changes_between_members_as_percent_of_their_mean_size": 17.8}, "TASK against HSE06": {"on_each_member's_sign": {"agree": 6, "disagree": 0}, "on_each_pair's_order": {"agree": 13, "disagree": 0, "too_close_to_tell": 2}, "mean_difference": -0.313, "mean_absolute_difference_as_percent_of_the_mean_size": 5.5, "mean_absolute_difference_in_changes_between_members_as_percent_of_their_mean_size": 24.2}, "r²SCAN against HSE06": {"on_each_member's_sign": {"agree": 6, "disagree": 0}, "on_each_pair's_order": {"agree": 12, "disagree": 0, "too_close_to_tell": 3}, "mean_difference": -0.805, "mean_absolute_difference_as_percent_of_the_mean_size": 14.2, "mean_absolute_difference_in_changes_between_members_as_percent_of_their_mean_size": 17.8}}}, {"quantity": "the formation energy of charge −1, in eV, with atoms exchanged with their elements and the Fermi level at the valence edge of monoclinic HfO₂"}, {"quantity": "the formation energy of charge −2, in eV, with atoms exchanged with their elements and the Fermi level at the valence edge of monoclinic HfO₂"}]}